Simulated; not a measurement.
{"formula": "CsH3F4", "space_group": "R-3c", "property": "refractive index and optical absorption", "method": {"name": "r²SCAN by independent particles, moved to HSE06's gap, without excitons, local fields, phonons or spin–orbit coupling", "program": "dft", "known_error": "In our tests on 54 crystals with direct gaps over 1.2 eV, it missed the refractive index measured below the gap by 3% on average, while Abbe numbers were about a quarter too high, and absorption near the edge was often only half the measured."}, "notes": ["The onsets rest on HSE06's gap, which is too narrow in such halides, and leave out excitons, which lower a real edge and so take back part of that error. In our tests on five, that gap lay from 1.5 eV under the measured edge of absorption to 0.3 above it.", "The remaining notes are on the crystal's structure and ground state.", "The gap of a halide in r²SCAN is typically 25 to 35% too narrow, by our tests."], "values": {"refractive_index_at_long_wavelengths": 1.36, "electronic_permittivity": 1.85, "refractive_index_at_589_nm": 1.36, "refractive_index_at_589_nm_by_polarisation": {"across c": 1.37, "along c": 1.34}, "birefringence_at_long_wavelengths": 0.028, "birefringence_at_589_nm": 0.029, "abbe_number": 110, "onset_of_direct_absorption_at_1_per_μm_eV": 10.0, "onset_above_band_gap_eV": 0.48, "onset_of_direct_absorption_at_10_per_μm_eV": 10.48, "direct_absorption_at_589_nm_per_μm": 0, "efficiency_of_an_ideal_solar_cell_0.5_μm_thick_by_direct_absorption_percent": 0.0}, "structure": {"cell": {"a": 8.098, "c": 12.741}, "sites": [["Cs", "6b", 0, 0, 0], ["H", "18e", 0.176, 0, 0.25], ["F", "6a", 0, 0, 0.25], ["F", "18e", 0.2967, 0, 0.25]], "relaxed_in": "r²SCAN", "starting_structure": "a guess, made by putting other elements into another crystal's structure, and relaxing or resizing it with learned potentials"}, "ground_state": {"method": "r²SCAN", "program": "dft", "energy_above_hull_meV_per_atom": 0, "magnetic_order": "none"}, "notes_on_the_results": {"notes": ["Every transition is moved up by 1.35 eV, which makes the least direct gap 9.52 eV, as in HSE06. That is also its band gap.", "The transition across r²SCAN's least direct gap, at Γ, is weak: its Kane energy 2|p|²/m is 0.01 eV, as a mean over polarisations (0.00 across c and 0.03 along c). The first transition at that point whose mean Kane energy is 1 eV or more lies 0.55 eV higher.", "Direct absorption that is under 1 per μm, but can still matter in a thick piece, begins at the least direct gap of 9.52 eV.", "Some polarisation reaches 1 per μm at 9.94 eV, and at 10.03 eV all of them do, a spread of 0.09 eV. By axis, it is first reached at 9.94 eV across c and 10.03 eV along c.", "Up to 17 eV, the mean ε₂, smoothed by 0.1 eV, has peaks of 1.6 at 12.7 eV, 1.9 at 14.8 eV and 2.6 at 15.4 eV."]}, "run_times": {"this_property": ["HSE06 single point with band energies (16 atoms, 3×3×3 k-mesh, bands at 5 k-points): 17 s on 16 vCPUs (Intel Xeon).", "r²SCAN single point with independent-particle optics (16 atoms, 80 k-points, 102 bands, k·p interpolation between the k-points): 59 s on 4 vCPUs (Intel Xeon).", "r²SCAN single point with independent-particle optics (16 atoms, 80 k-points, 1 k-point for the optics, 41 empty bands): 15 s on 4 vCPUs (Intel Xeon).", "Together these used 9.5 vCPU-minutes."]}}